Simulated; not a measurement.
{"formula": "TlAgTe3", "space_group": "C2/c", "property": "relaxed structure and formation energy", "method": {"name": "r²SCAN+rVV10", "program": "our DFT code"}, "notes": ["A learned potential took the relaxation's first steps, and DFT finished it. No distortion of lower symmetry was looked for, except any that an order of spins or orbitals brings, so the crystal may be unstable against one.", "The values with spin–orbit coupling rest on a further run, with no atom moved. All the others leave it out. In our tests on six compounds, our DFT code and VASP differed by 0.01 eV per atom on average in the coupling's effect on the formation energy.", "The hull is built from a list of measured and predicted phases of these elements, in the same method. Most of those were relaxed by a learned potential and then loosely by DFT, which in a few left the potential's cell as it was.", "In our tests the cohesive energies of 22 transition metals missed by 0.4 eV per atom on average, and a compound carries its elements' errors in proportion.", "Without spin–orbit coupling, which lowers free atoms of Tl, Pb, Bi and Po, the cohesive energy is too high.", "A label such as Te1 counts that element's sites, in the structure's order.", "The formation energy is relative to hcp Tl, fcc Ag and trigonal Te.", "Our list of phases has no other structure of this formula, so none was compared.", "r²SCAN+rVV10 puts Cu's and Ag's filled d levels too high, so such a compound's gap is typically 0.6 to 1.1 eV too narrow, and can close.", "With spin–orbit coupling a gap in r²SCAN+rVV10 is usually too narrow, so it needn't be nearer the real one than the gap without."], "caution": "Some of these results are doubtful; see the notes after them.", "structure": {"cell": {"a": 7.169, "b": 11.3, "c": 8.055, "beta": 101.99}, "sites": [["Tl", "4e", 0, 0.1662, 0.25], ["Ag", "4e", 0, 0.4355, 0.25], ["Te", "4e", 0, 0.7703, 0.25], ["Te", "8f", 0.251, 0.434, 0.0449]], "relaxed_in": "r²SCAN+rVV10", "before_relaxation": {"source": "a calculated one from the Alexandria database", "space_group": "C2/c", "cell": {"a": 7.21, "b": 11.754, "c": 8.102, "beta": 103.91}, "sites": [["Tl", "4e", 0, 0.1608, 0.25], ["Ag", "4e", 0, 0.4338, 0.25], ["Te", "4e", 0, 0.7618, 0.25], ["Te", "8f", 0.246, 0.427, 0.0439]]}}, "values": {"formation_energy_eV_per_atom": -0.096, "energy_above_hull_meV_per_atom": 52, "cohesive_energy_eV_per_atom": 2.7, "band_gap_eV": 0.68, "gap_is_direct": false, "least_direct_gap_eV": 0.97, "density_g_per_cm3": 7.23, "volume_Å3_per_atom": 31.91, "magnetic_order": "none", "formation_energy_with_spin_orbit_eV_per_atom": -0.068, "band_gap_with_spin_orbit_eV": 0.54, "least_direct_gap_with_spin_orbit_eV": 0.89, "dimensions_of_bonding": 3, "is_polar": false, "nearest_neighbours_Å": {"Ag–Te": 2.68, "Te–Te": 2.85, "Tl–Ag": 3.04}, "neighbours": {"Tl": "1 Ag at 3.04 Å and 4 Te (2 at 3.40 and 2 at 3.45 Å) [TlTe₄, all to one side, with angles of 73, 78, 79 and 142°; 2 more Te at 3.77 Å]", "Ag": "4 Te (2 at 2.68 and 2 at 3.05 Å, the nearest two 179° apart) and 1 Tl at 3.04 Å [AgTe₄, with angles of 83, 97, 122 and 179°]", "Te1": "2 Te at 2.85 Å (99° apart)", "Te2": "2 Ag at 2.68 and 3.05 Å, 1 Te at 2.85 Å and 2 Tl at 3.40 and 3.45 Å"}, "lowest_mixture_of_other_formulas": [{"formula": "TlAgTe2", "space_group": "P4/nmm", "share_of_atoms": 0.8, "formation_energy_eV_per_atom": -0.185, "structure_is_from": "Alexandria"}, {"formula": "Te", "share_of_atoms": 0.2}], "energy_above_that_mixture_meV_per_atom": 52}, "notes_on_the_results": {"notes": ["With a gap as narrow as this crystal's, r²SCAN+rVV10 can put the wrong valley lowest, as it does in Ge.", "Through its 4 Te, Tl shares edges with 2 Tl and 2 Ag, and corners with 4 Ag. Through its 4 Te, Ag shares edges with 2 Tl and 2 Ag, and corners with 4 Tl.", "The relaxed crystal is itself among the listed phases, one from Alexandria.", "No moments survive from a start with parallel spins.", "The band gap is indirect, from a point near k = (0.17, 1, 0.19) to a point near k = (0.14, 0.8, −0.23). At their nearest, the two edges' k-points lie 0.30 Å⁻¹ apart. The least direct gap lies at a point near k = (0.47, 0.37, 0.19). Here k is in the reciprocal axes of the conventional cell."], "on_the_method": {"known_error": "On compounds with a large volume per atom in our tests, it missed measured formation enthalpies by 0.06 eV per atom and volumes by 1.7% on average. Its competing phases and elements may have used any of our builds. Put on one zero, their energies agreed within 0.13 meV per atom in nine of ten, but about one magnetic run in fifty ended in another state."}}, "run_times": {"relaxation_and_ground_state": ["The learned potential PET-MAD, first guess at the structure, which DFT may not use (10 atoms): 12 s on 4 vCPUs (Intel Xeon).", "Our DFT code, r²SCAN+rVV10 single point, 2 runs (10 atoms): 12 s (45 k-points) and 18 s (24 k-points, spin-polarised) on 4 vCPUs (Intel Xeon).", "Our DFT code, r²SCAN+rVV10 single point (10 atoms, 128 k-points): 4 s on 16 vCPUs (AMD EPYC).", "Our DFT code, r²SCAN+rVV10 relaxation, 2 runs (10 atoms): 11 s (63 k-points, 10 steps) and 29 s (128 k-points, 6 steps) on 16 vCPUs.", "Our DFT code, r²SCAN+rVV10 single point with band energies, 4 runs (10 atoms, 84 k-points): from 6 s (bands at 45 k-points) to 20 s (bands at 71 k-points) on 16 vCPUs, summing to 50 s.", "Our DFT code, r²SCAN+rVV10+SOC single point with band energies, 2 runs (10 atoms, 45 k-points): 18 s (bands at 14 k-points) and 69 s (with a search for the band edges over many further k-points) on 16 vCPUs (Intel Xeon).", "Together these used 51 vCPU-minutes."]}}